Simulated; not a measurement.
{"formula": "PdSO4", "space_group": "Cc", "property": "spin–orbit splittings at the band edges", "method": {"name": "r²SCAN with spin–orbit coupling", "program": "dft", "known_error": "In our tests on 11 semiconductors with no atom heavier than tellurium, r²SCAN's split-off energies were typically 5% under the measured ones (in Carrier and Wei, arXiv:cond-mat/0403409), while its gaps are usually too narrow, and its spin splittings have had only one test against measurement (Sakano et al., arXiv:1205.3005)."}, "notes": ["The bands, and so the gap, were made self-consistent with spin–orbit coupling, with no atom moved.", "Coordinates of k are in the reciprocal axes of the conventional cell.", "The remaining notes are on the crystal's structure and ground state.", "In our tests on compounds of Rh, Ir, Pd, Pt or Au with oxygen or a halogen, the gap in r²SCAN+rVV10 was typically 30 to 50% narrower than HSE06's, which may itself be too wide."], "caution": "Some of these results are doubtful; see the notes after them.", "structure": {"cell": {"a": 8.608, "b": 8.609, "c": 9.159, "beta": 107.17}, "sites": [["Pd", "4a", 0, 0.0778, 0], ["Pd", "4a", 0.0538, 0.4217, 0.6745], ["S", "4a", 0.2762, 0.1713, 0.5873], ["S", "4a", 0.277, 0.3281, 0.0873], ["O", "4a", 0.1161, 0.2776, 0.9865], ["O", "4a", 0.1781, 0.2212, 0.6876], ["O", "4a", 0.1936, 0.0444, 0.483], ["O", "4a", 0.2581, 0.4569, 0.1886], ["O", "4a", 0.2967, 0.3004, 0.4874], ["O", "4a", 0.3596, 0.2003, 0.1893], ["O", "4a", 0.3721, 0.3789, 0.9847], ["O", "4a", 0.4352, 0.1195, 0.6912]], "relaxed_in": "r²SCAN+rVV10", "starting_structure": "a calculated one from the Open Quantum Materials Database"}, "values": {"r²SCAN_gap_without_the_coupling_eV": 1.31, "r²SCAN_gap_with_the_coupling_eV": 1.27, "valence_top_at": "near k = (0.01, 0.88, 0.1)", "conduction_bottom_at": "Γ", "valence_spin_splitting_meV": 20, "valence_spin_splitting_coefficient_α_eV_Å": 0.18, "conduction_spin_splitting_meV": 0}, "ground_state": {"method": "r²SCAN+rVV10", "program": "dft", "energy_above_hull_meV_per_atom": 29, "magnetic_order": "none"}, "notes_on_the_results": {"notes": ["r²SCAN's gap with the coupling, 1.27 eV, is well under HSE06's with spin–orbit coupling, 3.00, which can make the spin splittings many times too large.", "Without the coupling, neither edge is a threefold level that lies clear of the other bands, so no split-off energy is given.", "Spins at the valence edge: the band's two branches lie 20 meV apart. The edge lies 0.117 Å⁻¹ from the zone-boundary point k = (0, 1, 0), where time reversal makes them meet, and 7.9 meV higher than the band there. Near that point they part by 2αk, with a linear coefficient α of 0.18 eV Å along [0 1 0] and next to nothing across it. The spins keep mostly to one axis, roughly along [3 0 −1]. Their component along it makes up 100% of their squared length, with each direction of k weighted by its splitting squared. Rashba's pattern makes up 48% of the spins' squared length, with the same weights.", "Spins at the conduction edge: the band's two branches lie within 1 meV of each other. At Γ the level is fourfold, or nearly, so no one linear coefficient describes it.", "The remaining notes are on the crystal's structure and ground state.", "The crystal's relaxation moved far from the starting structure.", "The crystal lies 29 meV per atom above another structure of this formula, one from OQMD in space group P4_2/m.", "Another structure of this formula, one from the Materials Project in space group C2/c, lies 18 meV per atom below the crystal."]}, "run_times": {"this_property": ["r²SCAN single point (24 atoms, 32 k-points): 23 s on 4 vCPUs (AMD EPYC).", "r²SCAN single point (24 atoms, 147 k-points): 18 s on 16 vCPUs (AMD EPYC).", "r²SCAN single point with band energies, 2 runs (24 atoms, 32 k-points): 8 s (bands at 27 k-points) and 18 s (bands at 89 k-points) on 16 vCPUs (AMD EPYC).", "r²SCAN+SOC single point with band energies (24 atoms, 32 k-points, with a search for the band edges over many further k-points): 77 s on 16 vCPUs (AMD EPYC).", "Together these used 34 vCPU-minutes."]}}